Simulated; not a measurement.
{"formula": "Os2Si3", "space_group": "Pbcn", "property": "relaxed structure and ground state", "method": {"name": "vdW-DF-cx", "program": "VASP 6.6.1", "in_general": "The crystal is relaxed with density functional theory in VASP, a plane-wave PAW code, using vdW-DF-cx, a nonlocal van der Waals functional, with spin. DFT starts from a learned potential's guess (PET-MAD or PET-OMat) where that lies near the starting structure, and from the starting structure too where the guess goes far. A few collinear magnetic orders are tried wherever a moment survives, and the relaxation keeps the starting symmetry unless such an order lowers it. All this is at 0 K, for perfectly ordered crystals, without zero-point energy, spin–orbit coupling or a Hubbard U. VASP gives the energies, forces and stresses, and our own optimiser moves the atoms and the cell, with the stress corrected for the finite cutoff."}, "values": {"volume_Å3_per_atom": 14.04, "density_g_per_cm3": 10.99, "formation_energy_eV_per_atom": -0.449, "band_gap_eV": 0.82, "least_direct_gap_eV": 0.82, "magnetic_order": "none"}, "structure": {"cell": {"a": 11.17, "b": 8.988, "c": 5.594}, "sites": [["Os", "4c", 0, 0.0381, 0.25], ["Os", "4c", 0, 0.576, 0.25], ["Os", "8d", 0.2453, 0.1867, 0.2365], ["Si", "8d", 0.0737, 0.2059, 0.9443], ["Si", "8d", 0.1299, 0.3923, 0.3949], ["Si", "8d", 0.1815, 0.0635, 0.5895]], "relaxed_in": "vdW-DF-cx", "starting_structure": "a calculated one from the Materials Project", "before_relaxation": {"space_group": "Pbcn", "cell": {"a": 11.195, "b": 8.966, "c": 5.598}, "sites": [["Os", "4c", 0, 0.0371, 0.25], ["Os", "4c", 0, 0.577, 0.25], ["Os", "8d", 0.2448, 0.1872, 0.2374], ["Si", "8d", 0.0745, 0.2043, 0.9418], ["Si", "8d", 0.1312, 0.3951, 0.397], ["Si", "8d", 0.1809, 0.0633, 0.5894]]}}, "notes_on_the_results": {"notes": ["Relaxed Os₂Si₃: space group Pbcn, 40 atoms in the primitive cell, 14.04 Å³ per atom, 10.99 g/cm³", "Neighbours: Os1 has 8 Si at 2.40 to 2.79 Å and 4 Os (2 at 2.88 and 2 at 3.05 Å). Os2 has 6 Si (2 at 2.34, 2 at 2.39 and 2 at 2.48 Å) and 4 Os (2 at 3.02 and 2 at 3.11 Å). Os3 has 7 Si at 2.37 to 2.53 Å and 4 Os (3 at 3.02 and 1 at 3.05 Å). Si1 has 5 Os at 2.39 to 2.58 Å and 3 Si (1 at 2.65, 1 at 2.73 and 1 at 2.82 Å). Si2 has 4 Os at 2.34 to 2.48 Å and 2 Si at 2.74 and 2.83 Å. Si3 has 5 Os at 2.37 to 2.79 Å and 4 Si at 2.65 to 2.83 Å.", "Formation energy: −0.449 eV per atom, from hcp Os (space group P6_3/mmc) and Si (space group Fd-3m).", "Magnetism: no moments survive from a start with parallel spins.", "Band gap (vdW-DF-cx): 0.82 eV, direct, at Γ."]}, "run_times": {"this_calculation": ["The learned potential PET-MAD, first guess at the structure, which DFT may not use (40 atoms): 28 s on 4 vCPUs (AMD EPYC).", "VASP, vdW-DF-cx single point, 3 runs (40 atoms): from 2.9 min (8 k-points, spin-polarised, light settings) to 4.0 min (64 k-points) on 32 vCPUs (AMD EPYC), summing to 11 min.", "The learned potential PET-OMat, finite-difference Hessian to precondition DFT's relaxation (40 atoms): 13 s on 4 vCPUs (AMD EPYC).", "VASP, vdW-DF-cx relaxation (40 atoms, 16 k-points, 4 steps): 7.1 min on 32 vCPUs (AMD EPYC).", "VASP, vdW-DF-cx single point with band energies (40 atoms, 54 k-points, bands at 84 k-points): 10 min on 32 vCPUs (Intel Xeon).", "Together these used 15 vCPU-hours."]}}